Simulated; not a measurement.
{"formula": "V2AuAl", "space_group": "P4/mmm", "property": "optical response and colour of a metal", "method": {"name": "r²SCAN", "program": "dft", "known_error": "In our tests on 21 metals, its reflectance near 633 nm missed the measured one by 4 percentage points in the median, but by 19 to 28 in copper, TiN and AuAl₂, and in an earlier test by 38 in VN."}, "notes": ["The spectrum is that of independent particles, without local fields or spin–orbit coupling. The free electrons' damping isn't calculated, but taken as 0.1 eV. The transitions between bands are smeared by 0.1 eV, and their lifetimes, which would smooth peaks and dips, are left out.", "A reflectance is a flat surface's at normal incidence, and the colour is that of its mirror reflection in daylight. They and ε are means over polarisations. The film is free-standing and has that mean ε, and the sunlight is AM1.5G. The sphere is far smaller than the wavelength, and a value for a range is a mean over photon energy.", "r²SCAN puts the filled d bands of Au too high, so any transitions from them begin too low, in a true metal by some tenths of an eV. These are the figures of the magnetic order that is given, and can change much with that order. The plasma energy and colour can be far off if the moments are false.", "The lowest plasmon is taken as the first energy at which ε₁ rises through zero with an ε₂ under 2, or under 5 if that zero is sharp. The strongest peak of energy loss can lie far higher. Over 8 eV ε₁ often grazes zero, so the plasmon can be many eV wide, and another zero could have counted. Its energy hasn't been tested against measurement.", "The remaining notes are on the crystal's structure and ground state.", "r²SCAN can give a metal moments that are too large, or that the real one lacks, and can choose the wrong order.", "r²SCAN's large moments on V made several metals' volumes over 5% too large in our tests."], "values": {"unscreened_plasma_energy_of_free_electrons_eV": 3.89, "least_unscreened_plasma_energy_over_polarisations_eV": 3.09, "polarisation_of_plasmon_and_onset": "across c", "lowest_plasmon_eV": 14.78, "interband_onset_eV": null, "reflectance_percent": {"450 nm": 51, "550 nm": 52, "633 nm": 47, "650 nm": 47}, "permittivity_at_633_nm": {"ε1": 11, "ε2": 19}, "interband_ε2": {"0.5 eV": 37, "0.75 eV": 24, "1 eV": 14, "1.25 eV": 19, "1.5 eV": 18, "2 eV": 19, "3 eV": 20, "5 eV": 7.4}, "colour_CIELAB": {"L*": 77, "a*": -3, "b*": -1, "C*": 3}, "sunlight_absorbed_by_an_opaque_piece_percent": 48, "daylight_through_a_10_nm_film_percent": 19, "width_of_hyperbolic_range_eV": 0.0, "absorption_of_a_small_sphere_in_water_um2_per_um3": {"400 to 700 nm": 10, "700 to 1350 nm": 5.6}, "mean_interband_ε2_from_800_to_2500_nm": 21}, "structure": {"cell": {"a": 3.731, "c": 4.297}, "sites": [["V", "2e", 0, 0.5, 0.5], ["Au", "1a", 0, 0, 0], ["Al", "1c", 0.5, 0.5, 0]], "relaxed_in": "r²SCAN", "starting_structure": "a calculated one from the Alexandria database"}, "ground_state": {"method": "r²SCAN", "program": "dft", "energy_above_hull_meV_per_atom": 0, "magnetic_order": "antiferromagnetic"}, "notes_on_the_results": {"notes": ["The free electrons' plasma energy is 3.89 eV (4.2 across c and 3.1 along c). The plasmon is given for light polarised across c, where the crystal conducts best. That polarisation's ε₁ first rises through zero at 0.93 eV, but with an ε₂ of 17 that is too damped to count as a plasmon. The lowest zero that is sharp, or has little loss, is the plasmon at 14.78 eV.", "Up to 8 eV, the mean ε₂ of the transitions between bands has a local peak of 25 at 2.4 eV. For light polarised across c, the ε₂ of the transitions between bands is already over 1 at 0.3 eV, the lowest energy that is looked at, so no onset is given. A clear window, in which it stays under 1 just above the plasmon, is looked for only where the plasmon lies under 5 eV.", "At 633 nm, depending on the polarisation, it reflects 49% across c and 44% along c, a contrast of 6 points by the unrounded values.", "Between 0.5 and 5 eV, a small sphere of it in water absorbs with its most prominent peak at 0.97 eV, where its cross-section for each volume is 6.0 μm² per μm³ and ε is −2.3 + 16i for the polarisation that absorbs most. By 5 eV that cross-section has risen further, to 60. The sphere's plasmon needs ε₁ near −3.5 and a small ε₂.", "From 5.16 eV to 7.46 eV, ε₁ is negative for one polarisation and positive for another, and that is the widest of several such stretches. But to count as hyperbolic it has to be larger in size than ε₂ in both, and no such range is 0.05 eV wide. Within that stretch it comes nearest at 6.56 eV, where ε is −3.1 + 6.3i across c and 1.7 + 5.7i along c."]}, "run_times": {"this_property": ["r²SCAN single point with independent-particle optics (8 atoms, 726 k-points, 363-point k-mesh for the optics, 107 bands, k·p interpolation between the k-points, spin-polarised): 2.1 min on 4 vCPUs (AMD EPYC)."]}}